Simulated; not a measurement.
{"formula": "LaInGeS4", "space_group": "P2_1", "property": "point defect", "of": {"defect": "In vacancy"}, "method": {"name": "r²SCAN+rVV10 supercell at one k-point, searched from several starting structures in PBEsol, corrected for its size, and set against HSE06's band edges", "program": "VASP 6.6.1, with our DFT code for the band edges and the permittivity, and pydefect 0.10.1 for the correction"}, "notes": ["Charges from +1 to −1 were calculated, in a supercell of 56 atoms whose images lie 11.3 Å apart. There, at one mean-value k-point, away from Γ, VASP relaxed eight defect structures with PBEsol, and then, with r²SCAN+rVV10, the best at each charge that the defect held. A relaxation stops, often at its first step in the second functional, once it is predicted to gain under 4 meV more in the first or 8 meV in the second, and that gain is counted. One that runs out of steps may have up to 50 meV left. The size correction (after Kumagai and Oba) uses a static permittivity of 15.1 to 19.4 by axis.", "The remaining notes are on the crystal's structure and ground state.", "The gap in r²SCAN+rVV10 is typically 20 to 30% too narrow, by our tests."], "caution": "Some of these results are doubtful; see the notes after them.", "values": {"stable_charges": null, "transition_levels": null, "formation_energy_with_fermi_level_at_valence_band_top_eV": null, "formation_energy_with_fermi_level_in_mid_gap_eV": null}, "structure": {"cell": {"a": 6.658, "b": 6.712, "c": 8.517, "beta": 107.42}, "sites": [["La", "2a", 0.2355, 0, 0.0554], ["In", "2a", 0.2801, 0.0933, 0.5676], ["Ge", "2a", 0.2111, 0.5316, 0.8064], ["S", "2a", 0.0244, 0.2744, 0.2364], ["S", "2a", 0.0147, 0.2599, 0.7778], ["S", "2a", 0.4046, 0.5675, 0.0688], ["S", "2a", 0.4103, 0.5181, 0.6423]], "relaxed_in": "r²SCAN+rVV10", "starting_structure": "a calculated one from the Open Quantum Materials Database"}, "ground_state": {"method": "r²SCAN+rVV10", "program": "our DFT code", "energy_above_hull_meV_per_atom": 126, "magnetic_order": "none"}, "notes_on_the_results": {"notes": ["The band edges are HSE06's, by our DFT code, 2.2 eV apart. Aligned by the mean electrostatic potential, HSE06's valence-band top lies 0.21 eV below r²SCAN+rVV10's, and its conduction-band bottom 0.23 eV above r²SCAN+rVV10's, whose gap is 1.73 eV with the supercell's settings. Unless it is said below, a deep level stays put while those edges move, so its depth changes by that edge's shift.", "The defect's levels aren't settled, since at a charge of +1 the whole cell rearranged. Started from the same rearrangement, the perfect supercell gains nothing that matters in PBEsol, so the rearrangement is the defect's own, and reaches too far for this cell.", "The study goes on without counting those runs of the defect, so none of the numbers below is settled. As the Fermi level rises through the gap, the defect's charge goes from 0 to −1. (0/−1) is shallow: no deeper state of its hole was found, and a hydrogen-like model with a calculated band mass of 0.74 free-electron masses binds it by roughly 0.035 eV.", "At a charge of −1, its 5 nearest S (at first 2.99 to 3.18 Å away) move about 0.05 Å outwards.", "Formation energy, not settled: −0.54 eV with the Fermi level in mid-gap (0.51 eV at the valence-band top and −1.63 eV at the conduction-band bottom), under the conditions of growth that favour the defect most, with a chemical potential, counted from the element at 0 K, of −0.99 eV for In, in equilibrium with elemental Ge, solid In₂S₃ from the Materials Project and solid InGeS₃ from our own calculations. Where the energy is below zero, the defect would form until it had moved the Fermi level. These energies put the crystal 126 meV per atom above its competing phases of other formulas, so it is taken as level with them, which narrows the chemical potentials' range or fixes them.", "At a charge of +1 at least one starting structure didn't settle, or rearranged the whole cell, and is left out. Much of the conduction-band bottom lies on La, whose 4f levels r²SCAN+rVV10 misplaces, so the defect's levels are less sure than usual.", "These further numbers aren't settled. Another state at a charge of +1 isn't counted, since the whole cell rearranged. If it is counted, then by r²SCAN+rVV10's own states, at +1 and −1, (+1/−1) lies 0.41 eV above the valence-band top.", "The remaining notes are on the crystal's structure and ground state.", "The crystal's relaxation moved far from the starting structure."], "on_the_method": {"known_error": "This sort of defect wasn't checked systematically, but donors' levels deeper than 0.1 eV were 0.4 eV from measured ones on average, and anion vacancies' 0.6 eV; formation energies were 0.5 eV off for Schottky and Frenkel pairs, nearly all in halides, and a like calculation of neutral oxygen vacancies was 0.8 eV off."}}, "run_times": {"this_property": ["Our DFT code, r²SCAN single point (14 atoms, 24 k-points): 12 s on 4 vCPUs (AMD EPYC).", "Our DFT code, r²SCAN single point (14 atoms, 120 k-points): 12 s on 16 vCPUs (AMD EPYC).", "Our DFT code, r²SCAN single point with band energies, 2 runs (14 atoms, 24 k-points): 17 s (bands at 74 k-points) and 19 s (bands at 85 k-points) on 16 vCPUs (AMD EPYC).", "Our DFT code, r²SCAN single point with band energies (14 atoms, 60 k-points, bands at 4 k-points): 20 s on 4 vCPUs (AMD EPYC).", "Our DFT code, HSE06 single point with band energies (14 atoms, 24 k-points, bands at 4 k-points): 2.7 min on 16 vCPUs (AMD EPYC).", "Our DFT code, r²SCAN DFPT Γ-point phonons, permittivity and Born charges with their ground state (14 atoms, 48 k-points, further k-points of its own for the field's response): 83 s on 16 vCPUs (AMD EPYC).", "pydefect, finite-size charge corrections, 9 runs: 2 s each on 4 vCPUs (AMD EPYC), summing to 18 s.", "Its runs, timed or not, include those on the perfect crystal, and any on an element, but not those behind its hull of competing phases."]}}